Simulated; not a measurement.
{"formula": "RbAc2PaS6", "space_group": "R3", "property": "orbital make-up of the electronic states", "method": {"name": "r²SCAN+rVV10, with Löwdin's projections of the states", "program": "our DFT code", "known_error": "In our tests on 61 crystals, our DFT code and VASP agreed within 0.05 eV on a centre and 1 point on a share nine times in ten, but another choice of orbitals often changes a share by 10 to 60% of itself, and typically moves a centre by 0.1 eV, or by 0.3 for an early metal's d and 0.7 for a metal's p."}, "notes": ["Our DFT code projects the states on free atoms' orbitals, made orthogonal by Löwdin's method, and our own script averages over energy, so counts and shares are approximate.", "A shell's centre is the mean energy of the middle 80% of its filled states, over all its element's atoms, and its marks are the means around their 10% and 90% points. Its count includes its share of the bonds, so a formally empty shell has one too.", "Energies are from the valence-band top, and states are counted down to −12 eV, or −17 for Rb 4p, Ac 6d, Pa 6d and S 3p. A shell may have gaps between its marks, so its centre is a mean and needn't be a level. Weight in a distant band can pull a mark far out, and the centre too.", "In reality the 5f states of Pa are much changed by spin–orbit coupling and by correlation, which are left out, so their figures are only a rough guide.", "The shares of the highest filled and the lowest empty state are means over any states that are degenerate with them. Those within 0.3 eV can differ, since a flatter band nearby can outweigh that state.", "The rest of the states lies in shells that aren't named, such as most elements' outer s, or in no orbital, as between the atoms. Most metals' empty p shells aren't projected on, so their neighbours' counts and shares take in part of that weight.", "The d shells of Ac and Pa are wide enough to take in part of the neighbours' states, so their weight in the filled states can be too high.", "The f shell of Ac is empty in the free atom, so its count is mixed in from other states, and its weight in the filled states depends much on the projection.", "These states are calculated without spin–orbit coupling, which would split Rb 4p.", "The remaining notes are on the crystal's structure and ground state.", "Few compounds of Pa have been made, so a missing competing phase is likelier than usual.", "The gap in r²SCAN+rVV10 is typically 20 to 30% too narrow, by our tests.", "With spin–orbit coupling a gap in r²SCAN+rVV10 is usually too narrow, so it needn't be nearer the real one than the gap without."], "structure": {"cell": {"a": 7.492, "c": 19.459}, "sites": [["Rb", "3a", 0, 0, 0], ["Ac", "3a", 0, 0, 0.2158], ["Ac", "3a", 0, 0, 0.7349], ["Pa", "3a", 0, 0, 0.5305], ["S", "9b", 0.041, 0.3481, 0.1269], ["S", "9b", 0.0914, 0.7119, 0.2861]], "relaxed_in": "r²SCAN+rVV10", "starting_structure": "a calculated one from the Alexandria database"}, "values": {"filled_shells": {"Rb 4p": {"electrons_per_atom": 6.0, "centre_eV": -9.54, "lower_mark_eV": -10.1, "upper_mark_eV": -9.4}, "Ac 6d": {"electrons_per_atom": 1.7, "centre_eV": null, "lower_mark_eV": null, "upper_mark_eV": -0.8}, "Ac 5f": {"electrons_per_atom": 0.5, "centre_eV": -2.2, "lower_mark_eV": -10.6, "upper_mark_eV": -0.3}, "Pa 6d": {"electrons_per_atom": 2.7, "centre_eV": null, "lower_mark_eV": null, "upper_mark_eV": -1.4}, "Pa 5f": {"electrons_per_atom": 1.7, "centre_eV": -0.84, "lower_mark_eV": -2.7, "upper_mark_eV": -0.3}, "S 3p": {"electrons_per_atom": 4.6, "centre_eV": -1.29, "lower_mark_eV": -2.5, "upper_mark_eV": -0.3}}, "shares_within_0.3_eV_of_the_valence_band_top_percent": {"S 3p": 87, "Pa 5f": 4, "Ac 5f": 3, "Ac 6d": 3, "the rest": 3}, "shares_within_0.3_eV_of_the_conduction_band_bottom_percent": {"Pa 5f": 91, "S 3p": 4, "Ac 6d": 3, "Ac 5f": 1, "the rest": 2}, "shares_of_the_highest_filled_state_percent": {"S 3p": 92, "Pa 5f": 3, "Ac 5f": 1, "Ac 6d": 1, "the rest": 3}, "shares_of_the_lowest_empty_state_percent": {"Pa 5f": 95, "Ac 6d": 3, "S 3p": 1, "the rest": 1}}, "ground_state": {"method": "r²SCAN+rVV10", "program": "our DFT code", "energy_above_hull_meV_per_atom": 84, "magnetic_order": "none"}, "notes_on_the_results": {"notes": ["Part of Ac 6d lies far down, among the s bands, which pull its lower mark down to −10.9 eV, and can pull its centre too, which comes out at −3.09 eV, so neither is given as a value.", "Part of Pa 6d lies far down, among the s bands, which pull its lower mark down to −11.2 eV, and can pull its centre too, which comes out at −3.65 eV, so neither is given as a value.", "The highest energy at which Rb 4p holds most of the states is −9.41 eV, and the next band begins 6.55 eV above that."]}, "run_times": {"this_property": ["Our DFT code, r²SCAN+rVV10 single point with density of states (10 atoms, 4×4×4 k-mesh, 9×9×9 k-mesh for the density of states): 75 s on 16 vCPUs (Intel Xeon)."]}}